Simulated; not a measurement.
{"formula": "Li4MnSi2O7", "space_group": "Cc", "property": "refractive index and optical absorption", "method": {"name": "r²SCAN+U by independent particles, moved to HSE06's gap, without excitons, local fields, phonons or spin–orbit coupling", "program": "dft", "known_error": "We have no test on magnets, and in our tests on 54 other crystals with direct gaps over 1.2 eV, it missed the refractive index measured below the gap by 3% on average."}, "notes": ["In a magnet one shift for all transitions is crude, and those within an ion's own shell, which colour many such crystals, are missing.", "The onsets share the error of HSE06's gap. We have no test on such salts of divalent manganese, and in our tests on ten ionic halides without moments, to which it gave 4 to 6 eV, HSE06 was 1.1 to 2.6 eV narrower than the measured band gap.", "The remaining notes are on the crystal's structure and ground state.", "In our tests on oxides of divalent Mn or Ni, the gap in r²SCAN with a U was mostly too narrow, by up to 1.8 eV.", "r²SCAN+U can choose the wrong magnetic order, or give one to a crystal that really has none."], "caution": "The crystal's structure or ground state is in some doubt; see the notes after the results.", "values": {"refractive_index_at_long_wavelengths": 1.63, "electronic_permittivity": 2.66, "refractive_index_at_589_nm": 1.65, "refractive_index_at_589_nm_by_polarisation": {"at 34° from c": 1.64, "along b": 1.65, "at 39° from a": 1.65}, "birefringence_at_long_wavelengths": 0.013, "birefringence_at_589_nm": 0.013, "abbe_number": 62, "onset_of_direct_absorption_at_1_per_μm_eV": 5.53, "onset_above_band_gap_eV": 0.47, "onset_of_direct_absorption_at_10_per_μm_eV": 7.56, "direct_absorption_at_589_nm_per_μm": 0, "efficiency_of_an_ideal_solar_cell_0.5_μm_thick_by_direct_absorption_percent": 0.0}, "structure": {"cell": {"a": 13.293, "b": 5.417, "c": 8.017, "beta": 95.31}, "sites": [["Li", "4a", 0, 0.1466, 0], ["Li", "4a", 0.0698, 0.3232, 0.3526], ["Li", "4a", 0.198, 0.3414, 0.0701], ["Li", "4a", 0.2711, 0.1896, 0.4238], ["Mn", "4a", 0.4255, 0.1589, 0.1469], ["Si", "4a", 0.1417, 0.17, 0.7103], ["Si", "4a", 0.3503, 0.3365, 0.775], ["O", "4a", 0.0551, 0.3122, 0.8073], ["O", "4a", 0.1135, 0.1156, 0.1764], ["O", "4a", 0.1651, 0.3159, 0.5435], ["O", "4a", 0.2504, 0.1857, 0.8427], ["O", "4a", 0.3183, 0.3777, 0.2403], ["O", "4a", 0.3831, 0.1986, 0.6075], ["O", "4a", 0.4424, 0.316, 0.9219]], "relaxed_in": "r²SCAN+U (U = 1.7 eV on Mn)", "starting_structure": "a calculated one from the Materials Project"}, "ground_state": {"method": "r²SCAN+U", "program": "dft", "energy_above_hull_meV_per_atom": 13, "magnetic_order": "ferromagnetic", "kind_of_order_is_decided_in_this_method": false}, "notes_on_the_results": {"notes": ["Every transition is moved up by 1.03 eV, which makes the least direct gap 5.15 eV, as in HSE06. The band gap in HSE06 is 5.06 eV, and without phonons nothing is absorbed between the two.", "The transition across r²SCAN+U's least direct gap, at Γ, is weak: its Kane energy 2|p|²/m is 0.12 eV, as a mean over polarisations. That is summed over the 2 transitions within about 0.03 eV of the lowest. The first transition at that point whose mean Kane energy is 1 eV or more lies 1.82 eV higher.", "Direct absorption that is under 1 per μm, but can still matter in a thick piece, begins at the least direct gap of 5.15 eV.", "Some polarisation reaches 1 per μm at 5.33 eV, and at 5.58 eV all of them do, a spread of 0.25 eV. The first polarisation lies at 35° from a and the last at 34° from c, 86° apart.", "Up to 12 eV, the mean ε₂, smoothed by 0.1 eV, has a peak of 2.8 at 11.1 eV.", "The remaining notes are on the crystal's structure and ground state.", "The magnetic order is undecided, since the lowest states are too close to rank with confidence.", "The gap depends on the order: in r²SCAN+U and on the same k-points, another state, with opposed spins and no net moment, has a gap that is 0.27 eV wider."]}, "run_times": {"this_property": ["HSE06 single point with band energies (28 atoms, 30 k-points, bands at 4 k-points, spin-polarised): 67 s on 16 vCPUs (Intel Xeon).", "r²SCAN+U single point with independent-particle optics (28 atoms, 192 k-points, 96-point k-mesh for the optics, 162 bands, k·p interpolation between the k-points, spin-polarised): 2.0 min on 16 vCPUs (Intel Xeon).", "r²SCAN+U single point with independent-particle optics (28 atoms, 192 k-points, 1 k-point for the optics, 54 empty bands, spin-polarised): 2.1 min on 16 vCPUs (Intel Xeon).", "Together these used 85 vCPU-minutes."]}}